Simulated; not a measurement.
{"formula": "SrCd2P2", "space_group": "P-3m1", "property": "lattice thermal conductivity", "of": {"temperature_K": 600}, "method": {"name": "the phonons' Boltzmann equation with three-phonon, four-phonon and isotope scattering, and wave-like tunnelling between branches, on forces from r²SCAN", "program": "The DFT code, phono3py 4.13 and FourPhonon 1.3, with our own scripts for the force constants", "known_error": "In our tests near 300 K, some in PBEsol, crystals that were too anharmonic for this method or had imaginary modes came out at 0.3 to 4 times the measured value."}, "notes": ["The crystal is taken as perfectly ordered, and any mixing of its elements on one kind of site, as in a solid solution, would usually lower the conductivity, and greatly if their masses differ widely.", "Wavevectors q are in the reciprocal axes of the conventional cell.", "The remaining notes are on the crystal's structure and ground state.", "The gap in r²SCAN is typically 20 to 30% too narrow, by our tests."], "caution": "Some of these results are doubtful; see the notes after them.", "values": {"conductivity_W_per_m_K": null}, "structure": {"cell": {"a": 4.355, "c": 7.301}, "sites": [["Sr", "1a", 0, 0, 0], ["Cd", "2d", "1/3", "2/3", 0.3652], ["P", "2d", "1/3", "2/3", 0.7457]], "relaxed_in": "r²SCAN", "starting_structure": "a calculated one from the Materials Project"}, "ground_state": {"method": "r²SCAN", "program": "dft", "energy_above_hull_meV_per_atom": 0, "magnetic_order": "none"}, "notes_on_the_results": {"notes": ["The conductivity isn't settled, since in displacements as large as thermal motion's at 600 K the cubic forces are 30.5% of the harmonic ones, and we trust force constants of the lattice at rest only up to 30%. Its phonons' widths are on average 4.1% of their frequencies. The fitted force constants give no imaginary phonon.", "The solution itself came to 1.90 W/(m K), as a mean over directions. That and the figures below may be far off, and count as no values. In our tests, crystals that were too anharmonic mostly came out at 0.4 to 0.9 times their measured conductivities, but CuI at 4 times. The force constants were fitted to the forces in 114 randomly displaced supercells, with Born charges found by perturbation theory with r²SCAN.", "By direction, the solution came to 2.04 W/(m K) in the plane of a and b, and 1.60 along c.", "The heat capacity is 1.70 MJ/(m³ K). In displacements as large as classical thermal motion's, the cubic forces are 30% of the harmonic ones. The strongest bonds set that figure, which says little of a loosely held atom. Over all the modes, most of which carry little heat, the phonons' widths are on average 4.1% of their frequencies. Four-phonon collisions make 20% of the scattering of those that carry the heat.", "Half of the heat is carried by phonons below 47 cm⁻¹, and nine tenths below 99, in a spectrum that reaches 294 and whose widest gap runs from 150 to 174. Half is carried by free paths of over 23 nm, in modes that hold 0.80% of the heat capacity. Half is carried by phonons that are faster than 2.3 km/s, and half by those that live longer than 8.7 ps. These medians follow whichever modes still carry the heat, so more scattering can raise them.", "By frequency, in steps of 20 cm⁻¹ from zero, the shares of the heat are 15, 25, 23, 18, 9, 3 and 2%, with 5% above 140. By branch, counted from the lowest at each wavevector, the first 6 carry 23, 22, 32, 5, 7 and 1%, and the other 9 together 10%.", "These are the 8 modes with the largest shares of the heat on this mesh of 2,601 wavevectors, each with its number of equivalent wavevectors, its frequency, speed and lifetime, and their joint share: branch 3 at q = (1/17, 0, 0), ×6, 25 cm⁻¹, 4.7 km/s, 33 ps, 5.8%; branch 2 at q = (1/17, 0, 0), ×6, 14 cm⁻¹, 2.7 km/s, 75 ps, 4.3%; branch 3 at q = (0, 0, 1/9), ×2, 21 cm⁻¹, 4.1 km/s, 52 ps, 2.6%; branch 1 at q = (1/17, 0, 0), ×6, 13 cm⁻¹, 2.6 km/s, 44 ps, 2.3%; branch 3 at q = (0, 1/17, 1/9), ×6, 31 cm⁻¹, 4.3 km/s, 18 ps, 2.3%; branch 2 at q = (1/17, 0, 1/9), ×6, 19 cm⁻¹, 2.5 km/s, 50 ps, 2.2%; branch 3 at q = (1/17, 1/17, 1/9), ×12, 46 cm⁻¹, 4.2 km/s, 9.4 ps, 1.9%; branch 1 at q = (1/17, 0, 1/9), ×6, 19 cm⁻¹, 2.5 km/s, 43 ps, 1.9%. The modes nearest Γ also stand for the longer waves that the mesh misses, so their shares, and those of the lowest frequencies, depend on the mesh. The four-phonon rates are sampled at random, so the lifetime and share of a mode that is scattered mostly that way can be far off.", "It would be 32% higher without four-phonon scattering, 1% higher with one isotope of each element, and 1% lower by relaxation times, which treat every collision as resisting the flow. Tunnelling between modes gives 6% of it, or 0.11 W/(m K), which is left out of the shares of the heat above. Our own correction for the longest sound waves, which phono3py's mesh samples poorly, gives 11% of the conductivity. In grains of 100 nm, whose walls scatter every phonon, it is 1.41 W/(m K), or 74% as much. Of the heat in those grains, tunnelling aside, half is carried below 57 cm⁻¹ and nine tenths below 118, and the lowest three branches carry 69%. With the bulk crystal's tunnelling, the conductivity within such a grain is 1.54 W/(m K) along a, 1.54 along b and 1.15 along c. Tunnelling isn't calculated again for the mean values without four-phonon scattering, with one isotope of each element and in grains, but is held at 0.11 W/(m K).", "By the fitted force constants, the lowest optical mode at Γ is 74 cm⁻¹, moving the atoms mostly perpendicular to c, with 86% of its kinetic energy on Cd and 14% on P; and the lowest mode of the waves that double the cell, at A, is 47 cm⁻¹, moving the atoms mostly perpendicular to c, with 52% of its kinetic energy on Cd, 33% on Sr and 16% on P.", "At 600 K its phonons are strongly damped. Heat then also shifts their frequencies, which is left out, and can change the value by a third or more.", "A separate calculation of its harmonic spectrum, by frozen waves, found no imaginary mode at its own wavevectors."]}, "run_times": {"this_property": ["Drawing of randomly displaced supercells: 1 s on 4 vCPUs (Intel Xeon).", "r²SCAN single point, 112 runs: from 10 s (20 atoms, 2×2×2 k-mesh) to 35 s (30 atoms, 12 k-points) on 4 vCPUs (AMD EPYC), summing to 38 min.", "r²SCAN single point, 6 runs (30 atoms): from 13 s (16 k-points) to 22 s (3×3×3 k-mesh) on 16 vCPUs (AMD EPYC), summing to 1.8 min.", "r²SCAN DFPT permittivity and Born charges with their ground state (5 atoms, 240 k-points, 1,536-point k-mesh for the density and further k-points of its own for the field's response): 40 s on 16 vCPUs (AMD EPYC).", "phono3py and FourPhonon, phonon Boltzmann transport with three-phonon scattering and randomly sampled four-phonon processes, after a fit of force constants to given forces (5 atoms, 2,601 three-phonon q-points): 2.4 min on 16 vCPUs (Intel Xeon).", "Together these used 3.8 vCPU-hours."]}}